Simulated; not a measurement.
{"formula": "CsLiFe2Br8", "space_group": "C2/m", "property": "magnetic ground state among collinear orders", "method": {"name": "r²SCAN+U+rVV10 (U = 2.5 eV on Fe)", "program": "dft", "known_error": "On oxides and halides with a U in our tests, it told rightly whether a magnet has a net moment or is an antiferromagnet in 158 of 184, missed measured ordered moments by 0.3 μB on average, and gave an order to 10 of 11 that really have none. Its competing phases and elements may have used any of our builds. Put on one zero, their energies agreed within 0.13 meV per atom in nine of ten, but about one magnetic run in fifty ended in another state."}, "notes": ["The moments are spins alone, and a site's is that within a sphere whose radius is about 0.4 of its atom's shortest bond.", "A label such as Br1 counts that element's sites, in the structure's order.", "In our tests on five chlorides and bromides, the gap in r²SCAN with a U was up to 1.5 eV too narrow."], "caution": "Some of these results are doubtful; see the notes after them.", "values": {"magnetic_order": "antiferromagnetic", "kind_of_order_is_decided_in_this_method": true, "net_moment_μB_per_formula_unit": 0.0, "site_moments_μB": {"Fe": [3.89, -3.89], "Br1": [0.14, -0.14], "Br2": [0.13, -0.13], "Br3": [0.12, -0.12]}, "list_of_orders": [{"order": "the ground state's order (spins opposed in all of the Fe–Fe pairs at 4.96 Å, none at 5.81 Å and half at 6.02 Å)", "energy_meV_per_magnetic_atom": -6.3}, {"order": "spins opposed in all of the Fe–Fe pairs at 4.96 Å, all at 5.81 Å and half at 6.02 Å", "energy_meV_per_magnetic_atom": -5.6}, {"order": "spins opposed in none of the Fe–Fe pairs at 4.96 Å, none at 5.81 Å and half at 6.02 Å", "energy_meV_per_magnetic_atom": -5.0}, {"order": "spins opposed in none of the Fe–Fe pairs at 4.96 Å, all at 5.81 Å and half at 6.02 Å", "energy_meV_per_magnetic_atom": -4.4}, {"order": "parallel spins", "energy_meV_per_magnetic_atom": 0}]}, "structure": {"cell": {"a": 10.819, "b": 7.568, "c": 9.953, "beta": 102.07}, "sites": [["Cs", "2a", 0, 0, 0], ["Li", "2c", 0, 0, 0.5], ["Fe", "4i", 0.4027, 0, 0.7047], ["Br", "4i", 0.2469, 0, 0.5029], ["Br", "4i", 0.3259, 0, 0.9092], ["Br", "8j", 0.037, 0.2525, 0.7052]], "relaxed_in": "r²SCAN+U+rVV10 (U = 2.5 eV on Fe)", "starting_structure": "a calculated one from the Alexandria database"}, "ground_state": {"method": "r²SCAN+U+rVV10", "program": "dft", "energy_above_hull_meV_per_atom": 37}, "notes_on_the_results": {"notes": ["By their coarse meshes of k-points, the list's energies can be several meV off.", "Spins are opposed in all of the Fe–Fe pairs at 4.96 Å and in none at 5.81 Å. The spins form (1 1 −1) layers 2.2 to 3.3 Å apart, two up and two down.", "This is the lowest state found from 18 collinear starts. The list's distances and energies, per Fe, are from rougher runs with fewer k-points, on the structure relaxed from parallel spins. With the full k-points, and relaxed only where that promised a gain, this state lies 6.3 meV per Fe below parallel spins. Relaxing this order promised next to no gain, so its structure is the one to which the parallel start relaxed. The list leaves out further states, from −3.1 up."]}}